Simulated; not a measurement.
{"formula": "Ta4Co4Ir5", "space_group": "I4/m", "property": "magnetic ground state among collinear orders", "method": {"name": "r²SCAN", "program": "dft", "known_error": "On metals of V to Ni other than oxides and halides in our tests, it told rightly whether a magnet has a net moment or is an antiferromagnet in 82 of 96, made strong magnets' net moments 14% too large on average, and gave moments to 13 of 22 that have no magnetic order. Its competing phases and elements may have used any of our builds. Put on one zero, their energies agreed within 0.13 meV per atom in nine of ten, but about one magnetic run in fifty ended in another state."}, "notes": ["The moments are spins alone, and a site's is that within a sphere whose radius is about 0.4 of its atom's shortest bond.", "A label such as Ir2 counts that element's sites, in the structure's order.", "The values with spin–orbit coupling rest on a further run, with no atom moved and the spins started along c. All the others leave it out.", "Moments that are too large can reverse the polarisation's sign, as they do in iron.", "r²SCAN puts the magnetic metals Cr, Fe and Co too low in energy beside many of their compounds, so one that has been made can seem unstable, most of all where that element is among its competing phases.", "In our tests r²SCAN made most magnetic metals' net moments too large, a few by over half. A weak moment can be several times too large, and even a large one may not be real."], "caution": "Some of these results are doubtful; see the notes after them.", "structure": {"cell": {"a": 9.804, "c": 3.893}, "sites": [["Ta", "8h", 0.1292, 0.2411, 0], ["Co", "8h", 0.0769, 0.5957, 0], ["Ir", "2a", 0, 0, 0], ["Ir", "8h", 0.3043, 0.4442, 0]], "relaxed_in": "r²SCAN", "starting_structure": "a calculated one from the Alexandria database"}, "values": {"magnetic_order": "ferromagnetic", "kind_of_order_is_decided_in_this_method": false, "net_moment_μB_per_formula_unit": 6.2, "magnetisation_T": 0.39, "site_moments_μB": {"Ta": -0.09, "Co": 1.71, "Ir2": 0.07}, "spin_polarisation_at_fermi_level_percent": -41, "with_spin_orbit": {"sizes_of_spin_moments_μB": {"Co": 1.71}, "net_spin_moment_μB_per_formula_unit": 6.21}, "without_it_on_the_same_k_points": {"sizes_of_spin_moments_μB": {"Co": 1.71}, "net_spin_moment_μB_per_formula_unit": 6.2}, "list_of_orders": [{"order": "parallel spins", "energy_meV_per_magnetic_atom": 0}, {"order": "spins opposed in none of the Co–Co pairs at 2.41 Å, none at 2.59 Å and half at 4.95 Å", "energy_meV_per_magnetic_atom": 2.7}, {"order": "spins opposed in none of the Co–Co pairs at 2.41 Å, none at 2.59 Å and all at 4.95 Å", "energy_meV_per_magnetic_atom": 7.9}, {"order": "spins opposed in 1/4 of the Co–Co pairs at 2.41 Å, 1/4 at 2.59 Å and half at 4.95 Å", "energy_meV_per_magnetic_atom": 79}, {"order": "spins opposed in all of the Co–Co pairs at 2.41 Å, half at 2.59 Å and half at 4.95 Å", "energy_meV_per_magnetic_atom": 165}]}, "ground_state": {"method": "r²SCAN", "program": "dft", "energy_above_hull_meV_per_atom": 31}, "notes_on_the_results": {"notes": ["By their coarse meshes of k-points, the list's energies can be several meV off.", "The polarisation is averaged over about 0.1 eV, and is negative since it favours the minority spin.", "The magnetic order is undecided, since the lowest states are too close to rank with confidence. One of them has opposed spins and no net moment, and the values are for another.", "This is the lowest state found from 12 collinear starts. The list's distances and energies, per Co, are from rougher runs with fewer k-points, on the structure relaxed from parallel spins. With the two compared states relaxed and with the full k-points, the best other state lies 2.4 meV per Co higher. The list leaves out further states, from +111 up."]}}